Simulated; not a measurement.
{"step": "CH2CCH* → CH2CC* + H*", "face": "Ir(211)", "about": "Part of a network of reactions for the thermal atomic layer deposition of Ir on itself. The slab was cut from the crystal at rev-vdW-DF2's lattice (a = 3.859 Å), and is 8.5 Å thick, with its lowest 50% of atoms held. It has (111) terraces three atoms wide, between (100) steps. In rev-vdW-DF2's tests of this slab with Cl, CO and an adatom, a finer k-mesh than the energies' moved an energy of adsorption by up to 0.008 eV (0.4%), a wider cell (where the site was the same) by 0.009 eV (0.5%), and more held layers by 0.02 eV (1.2%), where the percentages are of those energies' mean size.", "method": "Plane-wave PAW DFT in our DFT code. rev-vdW-DF2 made the structures and vibrations, from starts that learned potentials proposed, and r²SCAN+rVV10, optB88-vdW and RPBE are single points on those structures. optB88-vdW is close kin to rev-vdW-DF2, so their agreement shows little, and RPBE has no dispersion, so it binds large fragments too weakly. A star marks what is adsorbed. Each fragment is alone in its cell on a clean face, where a film that grows is crowded and rough. Energies are electronic, with no zero-point energy unless they say so. The slab is Ir72, with its lowest 36 atoms held, in a cell of 1.09 nm² by 25 Å, with a dipole correction. Its k-mesh is 2×2 shifted for structures and 3×3 shifted for energies, which are extrapolated from a Gaussian smearing of 0.2 eV. Each energy had a search for lower electronic states. rev-vdW-DF2's also tested for a magnet, and the other methods have spin only where it found one. Wavenumbers are with the slab held still, so by the reduced mass the stretch of a bond to one of its atoms is too low, by up to about half where that atom is much the lighter. Reactants and products are each at their lowest found, and apart, from runs that aren't among those timed here. Atoms count as bonded within 1.22 times the sum of their covalent radii plus 0.1 Å, and hollows of different stacking aren't told apart.", "search": "The learned potential PET-MAD began 18 scans and 40 guesses with the bonds half made, and refined the lowest, which it also tried at 24 other places. Another learned potential climbed from 32 copies of the lowest tops. DFT tried 1 of the lowest paths, and a lower one may exist. Moves between sites and conformers are taken to be faster than the step. One calculator jumped between all these structures, which is the likely cause of any warning on its trajectory's energy.", "known_errors": ["Against 15 barriers of small molecules on Ru, Rh, Ir and NiAl, derived from measurements (three are those of functionals that match molecular beams, one of them RPBE), the mean absolute error was 0.41 eV (46% of the mean size) in rev-vdW-DF2, 0.50 (55%) in r²SCAN+rVV10, 0.35 (39%) in optB88-vdW and 0.16 (18%) in RPBE. On average rev-vdW-DF2 put the 7 from the gas 0.56 eV (77%) too low, the 5 splittings on the surface 0.29 eV (31%) too low and the 3 recombinations 0.28 eV (22%) too high. In rev-vdW-DF2, 29 differences between them of over 0.2 eV (0.87 on average) were 58% off, and 86% had the right sign. So rev-vdW-DF2 missed our pass mark (0.2 eV and 25%, with differences under 50% off and 85% right in sign). RPBE met it. Trends between faces are barely tested. No measured case had a halogen, a precursor or a large ligand, or was on Mo or a silicide.", "A random 162 steps were searched again on PET-MAD alone, about three times as hard and from another seed. In rev-vdW-DF2 its top was over 0.1 eV lower (about 14% of a typical barrier) in 24, and that much higher in 11. Only 10 of the lower ones were converged saddles that lead to the products, and those were at most 0.5 eV lower.", "As a test of the program alone, VASP made r²SCAN+rVV10 single points on the same structures for 1099 steps of smaller fragments without spin. Its barriers differed from our DFT code's by a mean 0.004 eV (0.6% of their mean size), and by at most 0.03."], "outcome": "The top is a saddle that was converged on DFT's forces, with a negative curvature along its mode. DFT relaxations from its two sides gave the structures before and after it. Those could stop at 0.05 eV/Å, so either may be a shelf and no true minimum.", "top_above_the_reactants_eV": {"rev-vdW-DF2": 0.47, "r²SCAN+rVV10": 0.48, "optB88-vdW": 0.53, "RPBE": 0.43, "range": "0.10 eV, 21% of their mean size (0.06 eV without RPBE)"}, "reaction_energy_eV": {"rev-vdW-DF2": -0.41, "r²SCAN+rVV10": -0.47, "optB88-vdW": -0.35, "RPBE": -0.46, "range": "0.12 eV, 28% of their mean size (0.12 eV without RPBE)", "signs": "agree"}, "rates": {"about": "By transition-state theory, at kT/h over the highest in free energy of the top and the two sides, with no tunnelling, diffusion or count of equivalent paths. Where two fragments meet, a constant is per site, and is to be multiplied by both coverages. The adsorbate's atoms vibrate harmonically on a rigid slab, with imaginary modes and those under 50 cm⁻¹ raised to that, which understates the entropy of what is loosely bound.", "°C": [200, 300, 400], "forward": {"rev-vdW-DF2_zero_point_change_to_the_top_eV": -0.15, "rev-vdW-DF2_prefactor_over_the_top_at_300_°C_per_s": "1.1e+13", "log10_rate_constant_per_s": {"rev-vdW-DF2": [9.5, 10.2, 10.7], "r²SCAN+rVV10": [9.5, 10.2, 10.7], "optB88-vdW": [8.9, 9.7, 10.3], "RPBE": [10.0, 10.6, 11.0], "range": [1.1, 0.9, 0.7], "range_without_RPBE": [0.6, 0.5, 0.4]}}, "backward": {"rev-vdW-DF2_zero_point_change_to_the_top_eV": -0.02, "rev-vdW-DF2_prefactor_over_the_top_at_300_°C_per_s": "9.1e+12", "log10_rate_constant_per_s": {"rev-vdW-DF2": [3.7, 5.4, 6.6], "r²SCAN+rVV10": [3.1, 4.8, 6.1], "optB88-vdW": [3.7, 5.4, 6.5], "RPBE": [3.6, 5.3, 6.5], "range": [0.6, 0.6, 0.5], "range_without_RPBE": [0.6, 0.6, 0.5]}}}, "in_rev-vdW-DF2": {"apart": {"CH2CCH*": "C to 2 Ir (×2); C to 1 Ir", "CH2CC*": "C to 3 Ir; C to 2 Ir; C to 1 Ir", "H*": "H to 2 Ir"}, "along_the_path": {"before": {"eV_against_the_top_on_the_structures_mesh": -0.23, "parting_C1–H2_Å": 1.13, "bonded": "C to 3 Ir; C to 2 Ir; C to 1 Ir"}, "top": {"eV_against_the_top_on_the_structures_mesh": 0.0, "parting_C1–H2_Å": 1.5, "bonded": "C to 3 Ir; H to 1 Ir; C to 2 Ir; C to 1 Ir"}, "after": {"eV_against_the_top_on_the_structures_mesh": -0.5, "parting_C1–H2_Å": 2.45, "bonded": "C to 3 Ir; H to 1 Ir; C to 2 Ir; C to 1 Ir"}}, "at_the_top": {"bonds_to_the_slab_Å": {"C1–Ir(s)": [2.03, 2.05, 2.13], "H2–Ir(s)": [1.69], "C3–Ir(s)": [2.06, 2.19], "C4–Ir(s)": [2.17]}, "own_bonds_Å": {"C1–C3": 1.46, "C3–C4": 1.43, "C4–H5": 1.1, "C4–H6": 1.09}, "bader_charge_e": -0.5, "bader_charges_e": {"C1": -0.34, "H2": 0.01, "C3": -0.2, "C4": -0.09, "H5": 0.05, "H6": 0.06}, "work_function_eV": {"clean": 5.53, "with_it": 5.13}, "d_band_centre_of_the_bonded_atoms_when_clean_eV": -2.1, "largest_move_of_a_slab_atom_Å": 0.2, "wavenumbers_cm-1": "775i 194 286 387 417 456 487 544 663 723 917 950 1054 1267 1417 1834 3004 3097", "structure_Å": "C1 0.00 0.00 0.11; H2 0.77 0.96 0.96; C3 -0.72 -0.93 0.97; C4 -1.70 -0.60 1.96; H5 -1.79 0.45 2.27; H6 -1.97 -1.34 2.71; Ir(s) 0.96 -1.03 -1.35; Ir(s) -1.25 0.75 -1.33; Ir(s) 1.26 1.60 -0.53; Ir(s) -2.73 -1.05 0.10; Ir(s) -0.52 -2.78 0.06"}}, "run_times": ["a search for a fragment's poses with the learned potential PET-MAD (78 atoms): 332 s on 16 vCPUs (AMD EPYC).", "a search for a step's saddles with the learned potential PET-MAD (78 atoms): 1,235 s on 16 vCPUs (Intel Xeon).", "rev-vdW-DF2 search for a saddle and its ends in our DFT code, with the learned potential PET-MAD choosing the steps (78 atoms): 412 s on 16 vCPUs (AMD EPYC).", "rev-vdW-DF2 relaxation of a slab in our DFT code (72 atoms): 37 s on 16 vCPUs (AMD EPYC).", "rev-vdW-DF2 single point on a slab in our DFT code, with a search for lower electronic states, 3 runs (72 to 78 atoms): 23 to 1,448 s each on 16 vCPUs (AMD EPYC, Intel Xeon).", "r²SCAN+rVV10 single point on a slab in our DFT code, with a search for lower electronic states, 2 runs (72 to 78 atoms): 120 to 193 s each on 16 vCPUs (AMD EPYC).", "optB88-vdW single point on a slab in our DFT code, with a search for lower electronic states, 2 runs (72 to 78 atoms): 48 to 192 s each on 16 vCPUs (AMD EPYC, Intel Xeon).", "RPBE single point on a slab in our DFT code, with a search for lower electronic states, 2 runs (72 to 78 atoms): 37 to 42 s each on 16 vCPUs (AMD EPYC).", "searches for saddles and their ends with a learned potential, and not DFT (78 atoms): 20 s on one shared H100.", "rev-vdW-DF2 force constants of an adsorbate by finite differences in our DFT code (78 atoms): 697 s on 16 vCPUs (AMD EPYC)."]}